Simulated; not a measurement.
{"step": "W(CH2)* → W* + CH2*", "face": "W(110)", "about": "Part of a network of reactions for the thermal atomic layer deposition of W on itself. The slab was cut from the crystal at rev-vdW-DF2's lattice (a = 3.172 Å), and is 6.7 Å thick, with its lowest 50% of atoms held. In rev-vdW-DF2's tests of this slab with Cl, CO and an adatom, a finer k-mesh than the energies' moved an energy of adsorption by up to 0.04 eV (2.1%), a wider cell (where the site was the same) by 0.010 eV (0.5%), and more held layers by 0.02 eV (0.8%), where the percentages are of those energies' mean size.", "method": "Plane-wave PAW DFT in our DFT code. rev-vdW-DF2 made the structures and vibrations, from starts that learned potentials proposed, and r²SCAN+rVV10, optB88-vdW and RPBE are single points on those structures. optB88-vdW is close kin to rev-vdW-DF2, so their agreement shows little, and RPBE has no dispersion, so it binds large fragments too weakly. A star marks what is adsorbed. Each fragment is alone in its cell on a clean face, where a film that grows is crowded and rough. Energies are electronic, with no zero-point energy unless they say so. The slab is W64, with its lowest 32 atoms held, in a cell of 1.14 nm² by 22.5 Å, with a dipole correction. Its k-mesh is 3×3 for structures and 3×3 for energies, which are extrapolated from a Gaussian smearing of 0.2 eV. Each energy had a search for lower electronic states. rev-vdW-DF2's also tested for a magnet, and the other methods have spin only where it found one. Wavenumbers are with the slab held still, so by the reduced mass the stretch of a bond to one of its atoms is too low, by up to about half where that atom is much the lighter. Reactants and products are each at their lowest found, and apart, from runs that aren't among those timed here. Atoms count as bonded within 1.22 times the sum of their covalent radii plus 0.1 Å, and hollows of different stacking aren't told apart.", "search": "The learned potential PET-MAD began 18 scans and 40 guesses with the bonds half made, and refined the lowest, which it also tried at 24 other places. Another learned potential climbed from 32 copies of the lowest tops. DFT tried 3 of the lowest paths, and a lower one may exist. Moves between sites and conformers are taken to be faster than the step. One calculator jumped between all these structures, which is the likely cause of any warning on its trajectory's energy.", "known_errors": ["Against 15 barriers of small molecules on Ru, Rh, Ir and NiAl, derived from measurements (three are those of functionals that match molecular beams, one of them RPBE), the mean absolute error was 0.41 eV (46% of the mean size) in rev-vdW-DF2, 0.50 (55%) in r²SCAN+rVV10, 0.35 (39%) in optB88-vdW and 0.16 (18%) in RPBE. On average rev-vdW-DF2 put the 7 from the gas 0.56 eV (77%) too low, the 5 splittings on the surface 0.29 eV (31%) too low and the 3 recombinations 0.28 eV (22%) too high. In rev-vdW-DF2, 29 differences between them of over 0.2 eV (0.87 on average) were 58% off, and 86% had the right sign. So rev-vdW-DF2 missed our pass mark (0.2 eV and 25%, with differences under 50% off and 85% right in sign). RPBE met it. Trends between faces are barely tested. No measured case had a halogen, a precursor or a large ligand, or was on Mo or a silicide.", "In all 26 whole reactions that were checked against tabulated enthalpies (of metal halides, carbonyls and RuO₄), all four methods put the way from the gaseous precursor to the film too far uphill, by a mean 1.6 to 1.9 eV a molecule (47% to 57% of the mean size). Their spread doesn't show this error, and how it's shared among the steps is unknown.", "A random 162 steps were searched again on PET-MAD alone, about three times as hard and from another seed. In rev-vdW-DF2 its top was over 0.1 eV lower (about 14% of a typical barrier) in 24, and that much higher in 11. Only 10 of the lower ones were converged saddles that lead to the products, and those were at most 0.5 eV lower.", "As a test of the program alone, VASP made r²SCAN+rVV10 single points on the same structures for 1099 steps of smaller fragments without spin. Its barriers differed from our DFT code's by a mean 0.004 eV (0.6% of their mean size), and by at most 0.03."], "outcome": "The top is a saddle that was converged on DFT's forces, with a negative curvature along its mode. DFT relaxations from its two sides gave the structures before and after it. Those could stop at 0.05 eV/Å, so either may be a shelf and no true minimum.", "top_above_the_reactants_eV": {"rev-vdW-DF2": 0.22, "r²SCAN+rVV10": 0.2, "optB88-vdW": 0.21, "RPBE": 0.22, "range": "0.02 eV, 9% of their mean size (0.02 eV without RPBE)"}, "reaction_energy_eV": {"rev-vdW-DF2": -0.39, "r²SCAN+rVV10": -0.41, "optB88-vdW": -0.41, "RPBE": -0.43, "range": "0.04 eV, 10% of their mean size (0.02 eV without RPBE)", "signs": "agree"}, "rates": {"about": "By transition-state theory, at kT/h over the highest in free energy of the top and the two sides, with no tunnelling, diffusion or count of equivalent paths. Where two fragments meet, a constant is per site, and is to be multiplied by both coverages. The adsorbate's atoms vibrate harmonically on a rigid slab, with imaginary modes and those under 50 cm⁻¹ raised to that, which understates the entropy of what is loosely bound.", "°C": [200, 300, 400], "forward": {"rev-vdW-DF2_zero_point_change_to_the_top_eV": -0.02, "rev-vdW-DF2_prefactor_over_the_top_at_300_°C_per_s": "4.0e+12", "log10_rate_constant_per_s": {"rev-vdW-DF2": [10.5, 10.8, 11.1], "r²SCAN+rVV10": [10.6, 11.0, 11.2], "optB88-vdW": [10.5, 10.9, 11.2], "RPBE": [10.4, 10.8, 11.1], "range": [0.2, 0.2, 0.1], "range_without_RPBE": [0.1, 0.2, 0.1]}}, "backward": {"rev-vdW-DF2_zero_point_change_to_the_top_eV": -0.03, "rev-vdW-DF2_prefactor_over_the_top_at_300_°C_per_s": "4.6e+12", "log10_rate_constant_per_s": {"rev-vdW-DF2": [6.5, 7.6, 8.4], "r²SCAN+rVV10": [6.4, 7.5, 8.3], "optB88-vdW": [6.4, 7.5, 8.3], "RPBE": [6.1, 7.2, 8.1], "range": [0.4, 0.4, 0.3], "range_without_RPBE": [0.1, 0.1, 0.1]}}}, "in_rev-vdW-DF2": {"apart": {"W(CH2)*": "W to 4 W; C to 3 W; H to 1 W", "W*": "W to 4 W", "CH2*": "C to 3 W; H to 1 W"}, "along_the_path": {"before": {"eV_against_the_top_on_the_structures_mesh": -0.24, "parting_W1–C2_Å": 2.31, "bonded": "W to 4 W; C to 3 W; H to 1 W"}, "top": {"eV_against_the_top_on_the_structures_mesh": 0.0, "parting_W1–C2_Å": 3.13, "bonded": "W to 4 W; C to 4 W; H to 1 W"}, "after": {"eV_against_the_top_on_the_structures_mesh": -0.47, "parting_W1–C2_Å": 3.53, "bonded": "W to 4 W; C to 3 W; H to 1 W"}}, "at_the_top": {"bonds_to_the_slab_Å": {"W1–W(s)": [2.46, 2.49, 2.58, 3.06], "C2–W(s)": [2.12, 2.25, 2.62, 2.62], "H3–W(s)": [2.06]}, "own_bonds_Å": {"C2–H3": 1.21, "C2–H4": 1.1}, "bader_charge_e": -0.97, "bader_charges_e": {"W1": -0.12, "C2": -0.86, "H3": -0.05, "H4": 0.07}, "work_function_eV": {"clean": 5.02, "with_it": 4.4}, "d_band_centre_of_the_bonded_atoms_when_clean_eV": 0.0, "largest_move_of_a_slab_atom_Å": 0.13, "wavenumbers_cm-1": "121i 62 112 185 346 441 514 591 763 1297 1925 2966", "structure_Å": "W1 0.00 0.00 1.87; C2 3.11 -0.03 1.47; H3 3.30 -1.20 1.68; H4 3.07 0.33 2.51; W(s) -0.67 -1.45 -0.01; W(s) -1.51 1.18 0.13; W(s) 2.03 -1.43 0.08; W(s) 1.26 1.20 0.08; W(s) 4.86 -1.39 0.07; W(s) 4.01 1.23 0.02"}}, "run_times": ["a search for a fragment's poses with the learned potential PET-MAD (68 atoms): 193 s on 16 vCPUs (Intel Xeon).", "a search for a step's saddles with the learned potential PET-MAD (68 atoms): 577 s on 16 vCPUs (Intel Xeon).", "rev-vdW-DF2 search for a saddle and its ends in our DFT code, with the learned potential PET-MAD choosing the steps, 2 runs (68 atoms): 1,167 to 1,914 s each on 16 vCPUs (AMD EPYC, Intel Xeon).", "rev-vdW-DF2 relaxation of a slab in our DFT code (64 atoms): 78 s on 16 vCPUs (Intel Xeon).", "rev-vdW-DF2 single point on a slab in our DFT code, with a search for lower electronic states, 3 runs (64 to 68 atoms): 35 to 337 s each on 16 vCPUs (AMD EPYC).", "r²SCAN+rVV10 single point on a slab in our DFT code, with a search for lower electronic states, 2 runs (64 to 68 atoms): 196 to 326 s each on 16 vCPUs (Intel Xeon).", "optB88-vdW single point on a slab in our DFT code, with a search for lower electronic states, 2 runs (64 to 68 atoms): 72 to 75 s each on 16 vCPUs (AMD EPYC).", "RPBE single point on a slab in our DFT code, with a search for lower electronic states, 2 runs (64 to 68 atoms): 36 to 50 s each on 16 vCPUs (AMD EPYC).", "searches for saddles and their ends with a learned potential, and not DFT (68 atoms): 23 s on one shared H100.", "rev-vdW-DF2 force constants of an adsorbate by finite differences in our DFT code (68 atoms): 1,843 s on 16 vCPUs (Intel Xeon)."]}